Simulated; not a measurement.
{"formula": "CsNa(BH4)2", "space_group": "R-3m", "property": "effective masses", "method": {"name": "r²SCAN without spin–orbit coupling or phonons, as the bare bands' conductivity masses, averaged over each edge's carriers at 300 K", "program": "The DFT code and BoltzTraP2 26.3.1", "known_error": "We have no test on bands as narrow as its holes', whose masses depend strongly on the functional, and whose real carriers often hop as small polarons, while in our tests the electrons' masses of 12 semiconductors were 8% off HSE06's."}, "notes": ["A carrier's mass is the harmonic mean over directions.", "The distance to the next band is the least at one k-point, among the states within 0.1 eV of the edge.", "Coordinates of k are in the reciprocal axes of the conventional cell.", "The remaining notes are on the crystal's structure and ground state.", "The gap in r²SCAN is typically 20 to 30% too narrow, by our tests."], "values": {"electron_mass_mₑ": 0.83, "electron_masses_by_direction_mₑ": {"in the ab plane": 0.86, "along c": 0.77}, "electron_density_of_states_mass_mₑ": 0.82, "effective_density_of_conduction_states_at_300_K_per_cm3": 1.9e+19, "conduction_bottom_at": "zone-boundary point k = (0, 0, 1.5)", "distance_to_the_next_conduction_band_eV": 0.96, "hole_mass_mₑ": 4.4, "hole_masses_by_direction_mₑ": {"in the ab plane": 4.0, "along c": 5.6}, "hole_density_of_states_mass_mₑ": 17, "effective_density_of_valence_states_at_300_K_per_cm3": 1.8e+21, "valence_top_at": "near k = (0.21, 0.02, 0.84)", "distance_to_the_next_valence_band_eV": 0.01}, "structure": {"cell": {"a": 4.788, "c": 21.911}, "sites": [["Cs", "3a", 0, 0, 0], ["Na", "3b", 0, 0, 0.5], ["B", "6c", 0, 0, 0.2283], ["H", "6c", 0, 0, 0.1728], ["H", "18h", 0.1388, 0.8612, 0.2478]], "relaxed_in": "r²SCAN", "starting_structure": "a calculated one, made by putting other elements into a structure from the Materials Project or the Crystallography Open Database and relaxing it with the learned potential PET-OMat"}, "ground_state": {"method": "r²SCAN", "program": "dft", "energy_above_hull_meV_per_atom": 8, "magnetic_order": "none"}, "run_times": {"this_property": ["r²SCAN single point with band energies, 2 runs (12 atoms, 108 k-points): 5 s (bands at 1 k-point) and 13 s (bands at 48 k-points) on 4 vCPUs (Intel Xeon).", "r²SCAN single point with band energies, 4 runs (12 atoms, 108 k-points): from 4 s (bands at 272 k-points) to 6 s (bands at 320 k-points) on 16 vCPUs, summing to 20 s.", "BoltzTraP2, band interpolation and Boltzmann transport (12 atoms, 6 bands, 538 irreducible k-points): 9 s on 4 vCPUs (AMD EPYC).", "Together these used 7.1 vCPU-minutes."]}}